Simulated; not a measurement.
{"material": "amorphous SiO₂/largely crystalline HfO₂ with an oxide layer of 75% Tm and 25% In", "family": "dipole layers between amorphous silica and largely crystalline hafnia", "design": {"dopant": "Tm", "codopant": "In", "share": 25}, "added_cations_1e14_per_cm2": {"In": 1.81, "Tm": 5.44}, "method": "Learned potentials made this structure. NEP89 quenched the two films, and PET-MAD relaxed them, and then, with every mass set to 25 u, melted the middle of the stack at 5000 K, held it at 3200 K for 4.5 ps, cooled it to 1400 K in 9 ps and then to 100 K, and relaxed it. r²SCAN in our DFT code at 500 eV (PAW, Γ point, dipole correction) then relaxed it for up to 12 steps, towards 0.12 eV/Å. Atoms tagged 0 stayed where the potentials put them, and those tagged 2 moved as one body. The undoped stacks' and crystalline oxides' values were calculated beforehand in our DFT code, with the same PAW files. A threshold shift is the vacuum step of a blank, which is the same stack with a layer of HfO₂, less this stack's. The learned potential is poor for open 4f shells, so it melted Lu in place of Tm, and only the DFT relaxation tells the two apart. There Tm is trivalent, with its 4f electrons held in the core, so their levels are left out of the gap.", "check_against_measurements": "This method missed its check: for six elements, differences between mean shifts were 0.32 V off, where 0.25 was allowed and predicting no change gives 0.44. That supports a large change's direction, and not its size. The other quantities are unchecked. No measured shift was compared for In. No measured shift was compared for Tm.", "limits": "There is no silicon channel, gate metal or fixed charge, and the layer was put at the interface by hand. The potentials have no explicit long-range electrostatics. PET-MAD's energies favour large dipoles more than r²SCAN's do, so it probably exaggerates differences between layers. The slab's free faces can set its gap. The melt's height is fixed by an assumed volume for each oxide, which the added thickness mostly repeats.", "note": "This is one small glass. Its step scatters from glass to glass by 0.6 to 1.2 V, depending on the layer, so only the mean of many is a prediction. A state's shares are as our DFT code divides it among the atoms, and another division would give other shares.", "caution": "Some of these results are doubtful; see the notes after them.", "zero_of_the_shifts": "The blank only adds HfO₂ to HfO₂, which should shift nothing, yet its vacuum step lies 0.26 ± 0.05 V from that of the stack with no layer, for an unknown cause. So the zero of these shifts is unsure by about that much, and those from the blank were mostly more negative than the measured ones. This layer's mean shift is negative from the blank and positive from the stack with no layer, so the calculation doesn't show which way it moves a threshold.", "threshold_shift_of_all_cells_V": {"mean": -0.171, "standard_error": 0.075, "cells": 128, "mean_from_the_stack_with_no_layer": 0.094}, "r2SCAN": {"vacuum_step_hafnia_less_silica_eV": -2.746, "slab_gap_eV": 3.333, "highest_filled_state_shares": {"Si": 0.02, "O": 0.95, "Hf": 0.0, "Tm": 0.01, "In": 0.01}, "lowest_empty_state_shares": {"Si": 0.0, "O": 0.53, "Hf": 0.32, "Tm": 0.01, "In": 0.14}, "threshold_shift_V": 0.829, "largest_force_left_eV_per_angstrom": 0.453, "dopants": {"In": {"effective_coordination_number": 4.4, "oxygen_bond_angstrom": 2.101, "share_of_its_oxygens_on_Si": 0.22, "share_of_its_oxygens_on_Hf": 0.78}, "Tm": {"effective_coordination_number": 5.52, "oxygen_bond_angstrom": 2.213, "share_of_its_oxygens_on_Si": 0.39, "share_of_its_oxygens_on_Hf": 0.68}}, "Si_O_Si_bridges": 41, "oxygens_on_one_Si": 14, "O_O_bonds": 0}, "structure_from_the_learned_potentials": {"cell_angstrom": [10.5, 10.5, 29.0], "elements": "Si Si O O Si O Si O O O O O Si O O O Si O O O O Si O O Si O O O O O Si O O O O O O Si O O Si O O O Si O O O O O O Si O Si O O O Si O Si Si O Si Si Si Si Si O Si O Si O O O O Hf O Hf O O Hf O O Hf Hf Hf O Hf Hf O Hf O O O O O O O O Hf Hf O O O Hf Hf O Hf O O O O O Hf O O Hf Hf O O O Hf O O O O O Hf O O O Hf Hf O O O O Hf Hf Hf O O O O O Tm O O O O O In O O In Tm Tm O O Tm O Tm Tm O", "tags": "11101100101010010100111100111001100011101110011100100000011110100000011022212222111112112111122221212221221222112112221111211121112221221121212111111111111111111111", "positions_angstrom": [[0.872, 7.502, 10.58], [9.353, 5.903, 16.408], [0.824, 0.631, 12.439], [8.092, 8.083, 7.728], [0.152, 2.722, 9.015], [6.506, 4.271, 16.37], [3.524, 4.917, 7.754], [3.116, 3.634, 6.809], [1.86, 8.447, 9.65], [4.098, 6.416, 5.262], [7.561, 6.025, 11.559], [0.769, 2.7, 5.833], [1.287, 1.387, 11.106], [2.774, 8.664, 6.232], [2.64, 6.227, 7.395], [7.504, 1.335, 9.777], [5.498, 5.743, 5.894], [10.495, 4.119, 9.801], [1.29, 6.825, 5.306], [4.812, 10.078, 5.826], [4.264, 8.975, 10.504], [0.745, 4.488, 11.163], [9.769, 7.529, 9.965], [2.469, 0.478, 10.461], [6.309, 0.128, 6.02], [5.06, 5.32, 7.401], [5.667, 7.644, 12.304], [1.421, 5.945, 10.772], [3.622, 4.408, 9.285], [6.863, 2.955, 7.463], [2.055, 2.389, 6.789], [5.147, 2.183, 9.171], [0.683, 8.179, 12.001], [10.346, 6.828, 7.647], [1.585, 2.335, 8.347], [8.13, 5.674, 8.741], [2.246, 5.22, 14.266], [6.049, 4.186, 14.809], [4.493, 3.423, 11.563], [6.619, 6.899, 5.838], [7.228, 0.378, 11.093], [0.007, 1.524, 10.096], [6.004, 7.031, 9.766], [3.594, 10.123, 8.261], [2.75, 7.057, 6.001], [5.942, 0.829, 11.976], [6.25, 4.364, 9.929], [6.911, 9.317, 10.6], [6.418, 1.572, 5.261], [9.166, 7.465, 5.406], [8.519, 0.242, 12.022], [3.431, 10.082, 6.655], [10.021, 4.987, 5.896], [7.791, 7.989, 6.121], [2.642, 0.963, 6.291], [6.151, 4.342, 5.287], [6.517, 0.387, 7.605], [6.87, 6.7, 12.92], [1.722, 3.031, 11.385], [3.009, 9.628, 9.714], [4.841, 3.55, 10.024], [9.66, 3.036, 7.816], [7.005, 5.752, 10.001], [9.029, 7.041, 8.567], [10.364, 6.546, 6.036], [6.956, 3.012, 5.83], [6.589, 1.735, 8.49], [8.534, 3.008, 5.434], [9.867, 3.431, 6.241], [1.82, 0.278, 16.05], [5.678, 8.272, 10.778], [7.341, 9.453, 5.568], [6.07, 7.438, 23.733], [8.462, 9.186, 21.726], [3.262, 0.437, 23.681], [4.207, 9.315, 15.881], [5.741, 2.187, 21.922], [9.879, 0.434, 22.211], [6.069, 0.438, 23.733], [3.213, 9.188, 21.724], [0.667, 0.68, 14.402], [9.954, 2.042, 14.992], [6.261, 5.564, 13.94], [3.38, 2.322, 19.542], [2.21, 6.046, 16.067], [7.214, 9.186, 23.311], [2.072, 3.926, 19.808], [8.525, 2.303, 19.523], [4.628, 7.437, 22.206], [9.026, 4.556, 15.565], [3.212, 9.283, 19.591], [1.626, 3.928, 16.49], [4.146, 9.201, 17.823], [5.741, 5.686, 21.921], [3.212, 2.188, 21.724], [0.82, 0.434, 23.737], [3.212, 5.69, 21.724], [7.297, 3.89, 19.913], [8.51, 3.938, 23.685], [8.526, 5.563, 19.648], [1.965, 5.684, 23.311], [6.069, 3.938, 23.735], [0.49, 9.186, 21.923], [4.142, 7.456, 19.959], [7.215, 5.686, 23.312], [1.965, 2.185, 23.311], [1.39, 9.538, 19.081], [7.214, 2.186, 23.312], [0.82, 3.935, 23.739], [3.26, 3.937, 23.679], [6.961, 8.825, 19.067], [4.444, 5.619, 17.861], [8.462, 2.188, 21.727], [8.207, 9.042, 15.686], [1.988, 2.359, 14.216], [3.262, 7.438, 23.682], [9.878, 7.435, 22.212], [4.629, 3.938, 22.207], [4.141, 0.49, 20.06], [9.826, 3.894, 20.042], [6.047, 8.586, 15.988], [3.266, 5.619, 19.489], [0.49, 5.685, 21.925], [9.832, 2.314, 17.886], [1.781, 5.903, 18.194], [1.895, 1.925, 18.26], [0.489, 2.185, 21.926], [5.943, 4.019, 18.315], [4.578, 4.004, 20.045], [9.248, 9.661, 17.444], [0.822, 7.435, 23.736], [1.966, 9.184, 23.31], [9.878, 3.935, 22.212], [9.628, 5.267, 17.923], [8.511, 7.437, 23.686], [8.511, 0.436, 23.684], [7.174, 2.254, 18.058], [0.757, 3.877, 18.308], [4.629, 0.438, 22.208], [8.775, 9.127, 19.424], [5.74, 9.188, 21.921], [9.502, 7.363, 20.042], [8.462, 5.689, 21.726], [3.119, 7.727, 15.578], [4.422, 0.635, 15.043], [0.34, 4.024, 14.505], [7.902, 7.748, 13.666], [4.515, 3.621, 14.79], [4.412, 2.664, 17.849], [0.286, 6.378, 15.779], [7.489, 0.412, 15.399], [0.507, 0.377, 17.769], [6.982, 2.959, 14.273], [10.468, 4.538, 12.534], [6.162, 1.074, 13.934], [5.769, 7.534, 17.948], [9.351, 8.92, 12.516], [8.342, 7.14, 16.509], [9.403, 0.479, 20.013], [3.196, 3.726, 13.102], [9.821, 9.562, 14.526], [3.12, 2.213, 16.11], [8.17, 2.485, 16.11], [6.913, 5.924, 18.628]]}, "structure_after_r2SCAN": {"cell_angstrom": [10.5, 10.5, 29.0], "elements": "Si Si O O Si O Si O O O O O Si O O O Si O O O O Si O O Si O O O O O Si O O O O O O Si O O Si O O O Si O O O O O O Si O Si O O O Si O Si Si O Si Si Si Si Si O Si O Si O O O O Hf O Hf O O Hf O O Hf Hf Hf O Hf Hf O Hf O O O O O O O O Hf Hf O O O Hf Hf O Hf O O O O O Hf O O Hf Hf O O O Hf O O O O O Hf O O O Hf Hf O O O O Hf Hf Hf O O O O O Tm O O O O O In O O In Tm Tm O O Tm O Tm Tm O", "tags": "11101100101010010100111100111001100011101110011100100000011110100000011022212222111112112111122221212221221222112112221111211121112221221121212111111111111111111111", "positions_angstrom": [[0.906, 7.48, 10.401], [9.575, 6.462, 16.367], [0.935, 0.785, 12.494], [8.092, 8.083, 7.728], [0.128, 2.668, 9.017], [6.567, 4.691, 16.255], [3.524, 4.917, 7.754], [3.116, 3.634, 6.809], [1.788, 8.499, 9.456], [4.098, 6.416, 5.262], [7.629, 6.056, 11.481], [0.769, 2.7, 5.833], [1.386, 1.406, 11.056], [2.774, 8.664, 6.232], [2.64, 6.227, 7.395], [7.615, 1.426, 9.708], [5.498, 5.743, 5.894], [10.39, 4.015, 9.901], [1.29, 6.825, 5.306], [4.812, 10.078, 5.826], [4.154, 8.827, 10.493], [0.961, 4.499, 10.977], [9.79, 7.528, 9.94], [2.518, 0.412, 10.494], [6.309, 0.128, 6.02], [5.06, 5.32, 7.401], [5.914, 7.921, 12.203], [1.519, 5.93, 10.391], [3.646, 4.392, 9.291], [6.863, 2.955, 7.463], [2.055, 2.389, 6.789], [5.162, 2.154, 9.212], [0.91, 8.053, 11.881], [10.346, 6.828, 7.647], [1.585, 2.335, 8.347], [8.13, 5.674, 8.741], [2.596, 5.7, 14.416], [6.148, 4.596, 14.671], [4.566, 3.451, 11.594], [6.619, 6.899, 5.838], [7.332, 0.344, 10.923], [0.068, 1.451, 10.091], [5.994, 7.027, 9.734], [3.594, 10.123, 8.261], [2.75, 7.057, 6.001], [6.176, 0.87, 11.95], [6.265, 4.369, 9.92], [6.711, 9.507, 10.2], [6.418, 1.572, 5.261], [9.166, 7.465, 5.406], [8.666, -0.008, 11.72], [3.431, 10.082, 6.655], [10.021, 4.987, 5.896], [7.791, 7.989, 6.121], [2.642, 0.963, 6.291], [6.151, 4.342, 5.287], [6.517, 0.387, 7.605], [7.113, 6.959, 12.771], [1.875, 3.031, 11.183], [2.991, 9.588, 9.669], [4.876, 3.542, 10.03], [9.66, 3.036, 7.816], [7.008, 5.764, 9.971], [9.029, 7.041, 8.567], [10.364, 6.546, 6.036], [6.956, 3.012, 5.83], [6.589, 1.735, 8.49], [8.534, 3.008, 5.434], [9.867, 3.431, 6.241], [1.968, 0.888, 16.074], [5.684, 8.348, 10.639], [7.341, 9.453, 5.568], [6.269, 8.035, 23.686], [8.661, 9.784, 21.679], [3.462, 1.034, 23.634], [4.455, 9.84, 15.816], [5.94, 2.785, 21.875], [10.078, 1.031, 22.164], [6.268, 1.035, 23.686], [3.412, 9.786, 21.677], [0.827, 1.25, 14.426], [10.11, 2.622, 14.969], [6.362, 5.972, 13.864], [3.568, 2.905, 19.515], [2.56, 6.562, 16.145], [7.413, 9.784, 23.264], [2.281, 4.519, 19.818], [8.718, 2.886, 19.468], [4.827, 8.035, 22.16], [9.159, 5.14, 15.524], [3.429, 9.878, 19.532], [1.871, 4.408, 16.544], [4.35, 9.804, 17.77], [5.94, 6.284, 21.874], [3.411, 2.786, 21.677], [1.02, 1.031, 23.69], [3.411, 6.288, 21.677], [7.483, 4.464, 19.856], [8.71, 4.535, 23.638], [8.676, 6.142, 19.574], [2.165, 6.282, 23.264], [6.269, 4.536, 23.688], [0.69, 9.783, 21.876], [4.364, 8.038, 19.893], [7.414, 6.284, 23.265], [2.164, 2.782, 23.264], [1.605, 10.063, 19.029], [7.414, 2.783, 23.265], [1.019, 4.532, 23.692], [3.46, 4.534, 23.632], [7.166, 9.332, 19.053], [4.486, 6.211, 17.708], [8.661, 2.786, 21.68], [8.428, 9.706, 15.835], [2.129, 2.849, 14.174], [3.461, 8.035, 23.636], [10.077, 8.032, 22.165], [4.828, 4.535, 22.16], [4.352, 1.08, 20.026], [10.002, 4.493, 20.021], [6.281, 9.115, 15.994], [3.432, 6.2, 19.448], [0.689, 6.282, 21.878], [9.998, 2.913, 17.851], [1.896, 6.467, 18.24], [2.016, 2.479, 18.394], [0.688, 2.783, 21.879], [6.119, 4.535, 18.232], [4.787, 4.615, 19.978], [9.408, 10.33, 17.51], [1.021, 8.032, 23.689], [2.166, 9.781, 23.263], [10.077, 4.532, 22.165], [9.792, 5.814, 17.892], [8.71, 8.035, 23.639], [8.71, 1.033, 23.637], [7.339, 2.809, 18.024], [0.947, 4.451, 18.325], [4.828, 1.036, 22.161], [8.956, 9.7, 19.456], [5.939, 9.785, 21.874], [9.686, 7.934, 20.002], [8.661, 6.286, 21.679], [3.322, 8.29, 15.577], [4.597, 1.136, 14.983], [0.595, 4.626, 14.62], [8.272, 7.865, 13.44], [4.643, 3.976, 14.602], [4.562, 3.222, 17.807], [0.567, 6.777, 15.773], [7.633, 0.996, 15.362], [0.704, 0.974, 17.795], [7.156, 3.423, 14.144], [11.204, 4.747, 12.54], [6.3, 1.567, 13.794], [5.906, 8.086, 17.921], [9.849, 9.128, 12.688], [8.652, 7.762, 16.507], [9.616, 1.074, 20.001], [3.186, 4.204, 12.926], [10.031, 10.066, 14.684], [3.355, 2.749, 15.997], [8.308, 3.058, 16.034], [7.055, 6.441, 18.517]]}, "notes_on_the_results": {"known_limit": "Where our DFT code holds a lanthanide's 4f shell in the core, it uses pslibrary's PAW files with an added f projector. That projector was set by agreement with VASP, so a repeat in VASP isn't wholly independent. "}, "run_times": ["melt and quench of 2 cells with the learned potential PET-MAD, 64 runs (164 atoms): 2,062 to 6,628 s each on 4 vCPUs (AMD EPYC, Intel Xeon).", "r²SCAN relaxation in our DFT code, 128 runs (164 atoms): 166 to 1,168 s each on 16 vCPUs (AMD EPYC, Intel Xeon).", "HSE06 single point in our DFT code, 4 runs (164 atoms): 522 to 1,091 s each on 16 vCPUs (AMD EPYC, Intel Xeon)."]}